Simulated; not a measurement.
{"step": "Rh(cyclo[CCHCHCHCH])* → Rh* + cyclo[CCHCHCHCH]*", "face": "Rh(100)", "about": "Part of a network of reactions for the thermal atomic layer deposition of Rh on itself. The slab was cut from the crystal at rev-vdW-DF2's lattice (a = 3.811 Å), and is 7.6 Å thick, with its lowest 60% of atoms held. In rev-vdW-DF2 its surface energy is 14% above that of the lowest face that was tried, (111). In rev-vdW-DF2's tests of this slab with Cl, CO and an adatom, a finer k-mesh than the energies' moved an energy of adsorption by up to 0.01 eV (0.6%), a wider cell (where the site was the same) by 0.007 eV (0.4%), and more held layers by 0.02 eV (1.1%), where the percentages are of those energies' mean size.", "method": "Plane-wave PAW DFT in our DFT code. rev-vdW-DF2 made the structures and vibrations, from starts that learned potentials proposed, and r²SCAN+rVV10, optB88-vdW and RPBE are single points on those structures. optB88-vdW is close kin to rev-vdW-DF2, so their agreement shows little, and RPBE has no dispersion, so it binds large fragments too weakly. A star marks what is adsorbed. Each fragment is alone in its cell on a clean face, where a film that grows is crowded and rough. Energies are electronic, with no zero-point energy unless they say so. The slab is Rh80, with its lowest 48 atoms held, in a cell of 1.16 nm² by 25 Å, with a dipole correction. Its k-mesh is 2×2 shifted for structures and 3×3 for energies, which are extrapolated from a Gaussian smearing of 0.2 eV. Each energy had a search for lower electronic states. rev-vdW-DF2's also tested for a magnet, and the other methods have spin only where it found one. Wavenumbers are with the slab held still, so by the reduced mass the stretch of a bond to one of its atoms is too low, by up to about half where that atom is much the lighter. Reactants and products are each at their lowest found, and apart, from runs that aren't among those timed here. Atoms count as bonded within 1.22 times the sum of their covalent radii plus 0.1 Å, and hollows of different stacking aren't told apart.", "search": "The learned potential PET-MAD began 32 scans, and refined the lowest, which it also tried at 24 other places. Another learned potential climbed from 32 copies of the lowest tops. DFT tried 1 of the lowest paths, and a lower one may exist. Moves between sites and conformers are taken to be faster than the step. One calculator jumped between all these structures, which is the likely cause of any warning on its trajectory's energy.", "known_errors": ["Against 15 barriers of small molecules on Ru, Rh, Ir and NiAl, derived from measurements (three are those of functionals that match molecular beams, one of them RPBE), the mean absolute error was 0.41 eV (46% of the mean size) in rev-vdW-DF2, 0.50 (55%) in r²SCAN+rVV10, 0.35 (39%) in optB88-vdW and 0.16 (18%) in RPBE. On average rev-vdW-DF2 put the 7 from the gas 0.56 eV (77%) too low, the 5 splittings on the surface 0.29 eV (31%) too low and the 3 recombinations 0.28 eV (22%) too high. In rev-vdW-DF2, 29 differences between them of over 0.2 eV (0.87 on average) were 58% off, and 86% had the right sign. So rev-vdW-DF2 missed our pass mark (0.2 eV and 25%, with differences under 50% off and 85% right in sign). RPBE met it. Trends between faces are barely tested. No measured case had a halogen, a precursor or a large ligand, or was on Mo or a silicide.", "In all 26 whole reactions that were checked against tabulated enthalpies (of metal halides, carbonyls and RuO₄), all four methods put the way from the gaseous precursor to the film too far uphill, by a mean 1.6 to 1.9 eV a molecule (47% to 57% of the mean size). Their spread doesn't show this error, and how it's shared among the steps is unknown.", "A random 162 steps were searched again on PET-MAD alone, about three times as hard and from another seed. In rev-vdW-DF2 its top was over 0.1 eV lower (about 14% of a typical barrier) in 24, and that much higher in 11. Only 10 of the lower ones were converged saddles that lead to the products, and those were at most 0.5 eV lower.", "As a test of the program alone, VASP made r²SCAN+rVV10 single points on the same structures for 1099 steps of smaller fragments without spin. Its barriers differed from our DFT code's by a mean 0.004 eV (0.6% of their mean size), and by at most 0.03."], "outcome": "The top is a saddle that was converged on DFT's forces, with a negative curvature along its mode. DFT relaxations from its two sides gave the structures before and after it. Those could stop at 0.05 eV/Å, so either may be a shelf and no true minimum.", "top_above_the_reactants_eV": {"rev-vdW-DF2": 0.56, "r²SCAN+rVV10": 0.66, "optB88-vdW": 0.5, "RPBE": 0.5, "range": "0.16 eV, 29% of their mean size (0.16 eV without RPBE)"}, "reaction_energy_eV": {"rev-vdW-DF2": 0.5, "r²SCAN+rVV10": 0.58, "optB88-vdW": 0.43, "RPBE": 0.39, "range": "0.19 eV, 40% of their mean size (0.15 eV without RPBE)", "signs": "agree"}, "rates": {"about": "By transition-state theory, at kT/h over the highest in free energy of the top and the two sides, with no tunnelling, diffusion or count of equivalent paths. Where two fragments meet, a constant is per site, and is to be multiplied by both coverages. The adsorbate's atoms vibrate harmonically on a rigid slab, with imaginary modes and those under 50 cm⁻¹ raised to that, which understates the entropy of what is loosely bound.", "°C": [200, 300, 400], "forward": {"rev-vdW-DF2_zero_point_change_to_the_top_eV": -0.01, "rev-vdW-DF2_prefactor_over_the_top_at_300_°C_per_s": "3.5e+12", "log10_rate_constant_per_s": {"rev-vdW-DF2": [6.7, 7.7, 8.5], "r²SCAN+rVV10": [5.7, 6.9, 7.7], "optB88-vdW": [7.4, 8.3, 9.0], "RPBE": [7.4, 8.3, 8.9], "range": [1.7, 1.4, 1.3], "range_without_RPBE": [1.7, 1.4, 1.3]}}, "backward": {"rev-vdW-DF2_zero_point_change_to_the_top_eV": -0.01, "rev-vdW-DF2_prefactor_over_the_top_at_300_°C_per_s": "3.3e+12", "log10_rate_constant_per_s": {"rev-vdW-DF2": [12.0, 12.1, 12.2], "r²SCAN+rVV10": [11.8, 12.0, 12.1], "optB88-vdW": [11.9, 12.0, 12.1], "RPBE": [11.5, 11.7, 11.8], "range": [0.5, 0.4, 0.4], "range_without_RPBE": [0.2, 0.1, 0.1]}}}, "in_rev-vdW-DF2": {"apart": {"Rh(cyclo[CCHCHCHCH])*": "Rh to 4 Rh; C to 2 Rh (×3); C to 1 Rh (×2)", "Rh*": "Rh to 4 Rh", "cyclo[CCHCHCHCH]*": "C to 1 Rh (×5)"}, "along_the_path": {"before": {"eV_against_the_top_on_the_structures_mesh": -0.53, "parting_Rh1–C2_Å": 2.05, "bonded": "Rh to 4 Rh; C to 1 Rh (×5)"}, "top": {"eV_against_the_top_on_the_structures_mesh": 0.0, "parting_Rh1–C2_Å": 2.97, "bonded": "Rh to 4 Rh; C to 1 Rh (×5)"}, "after": {"eV_against_the_top_on_the_structures_mesh": -0.01, "parting_Rh1–C2_Å": 3.23, "bonded": "Rh to 4 Rh; C to 1 Rh (×5)"}}, "at_the_top": {"bonds_to_the_slab_Å": {"Rh1–Rh(s)": [2.51, 2.54, 2.54, 2.56], "C2–Rh(s)": [1.97], "C3–Rh(s)": [2.13], "C5–Rh(s)": [2.26], "C7–Rh(s)": [2.26], "C9–Rh(s)": [2.13]}, "own_bonds_Å": {"C2–C3": 1.47, "C3–C5": 1.47, "C5–C7": 1.43, "C2–C9": 1.47, "C7–C9": 1.47}, "bader_charge_e": -0.28, "bader_charges_e": {"Rh1": 0.0, "C2": -0.17, "C3": -0.11, "C5": -0.09, "C7": -0.09, "C9": -0.11}, "work_function_eV": {"clean": 5.37, "with_it": 4.63}, "d_band_centre_of_the_bonded_atoms_when_clean_eV": -1.69, "largest_move_of_a_slab_atom_Å": 0.2, "wavenumbers_cm-1": "51 96 107 121 156 174 281 330 373 565 576 660 711 755 776 789 861 926 942 992 1025 1084 1214 1217 1292 1342 3028 3029 3094 3107", "structure_Å": "Rh1 0.00 0.00 1.71; C2 -2.10 -2.10 1.80; C3 -1.84 -3.52 2.03; H4 -0.92 -3.89 2.49; C5 -3.15 -4.16 2.24; H6 -3.27 -5.15 2.66; C7 -4.16 -3.15 2.24; H8 -5.15 -3.27 2.66; C9 -3.52 -1.84 2.03; H10 -3.89 -0.92 2.49; Rh(s) -1.38 -1.38 0.12; Rh(s) -1.35 1.35 0.04; Rh(s) 1.35 -1.34 0.04; Rh(s) 1.38 1.38 0.05; Rh(s) -1.36 -4.06 0.02; Rh(s) -4.10 -4.10 0.19; Rh(s) -4.06 -1.36 0.02"}}, "doubts": ["Some of these results are doubtful; see the notes after them."], "notes_on_the_results": {"doubts": ["Rh(cyclo[CCHCHCHCH])* has a ring that lies on the slab, and holds its Rh by only one carbon, so it's well on the way to splitting.", "On a rigid slab the saddle has no imaginary mode, so its lowest one is left out of the rates."]}, "run_times": ["a search for a fragment's poses with the learned potential PET-MAD (90 atoms): 774 s on 16 vCPUs (AMD EPYC).", "a search for a step's saddles with the learned potential PET-MAD (90 atoms): 1,993 s on 16 vCPUs (Intel Xeon).", "rev-vdW-DF2 search for a saddle and its ends in our DFT code, with the learned potential PET-MAD choosing the steps (90 atoms): 2,443 s on 16 vCPUs (AMD EPYC).", "rev-vdW-DF2 relaxation of a slab in our DFT code (80 atoms): 67 s on 16 vCPUs (Intel Xeon).", "rev-vdW-DF2 single point on a slab in our DFT code, with a search for lower electronic states, 3 runs (80 to 90 atoms): 36 to 509 s each on 16 vCPUs (AMD EPYC).", "r²SCAN+rVV10 single point on a slab in our DFT code, with a search for lower electronic states, 2 runs (80 to 90 atoms): 157 to 269 s each on 16 vCPUs (AMD EPYC).", "optB88-vdW single point on a slab in our DFT code, with a search for lower electronic states, 2 runs (80 to 90 atoms): 129 to 147 s each on 16 vCPUs (Intel Xeon).", "RPBE single point on a slab in our DFT code, with a search for lower electronic states, 2 runs (80 to 90 atoms): 98 to 153 s each on 16 vCPUs (Intel Xeon).", "searches for saddles and their ends with a learned potential, and not DFT (90 atoms): 34 s on one shared H100.", "rev-vdW-DF2 force constants of an adsorbate by finite differences in our DFT code, 2 runs (90 atoms): 1,392 to 1,723 s each on 16 vCPUs (Intel Xeon)."]}